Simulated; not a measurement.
{"formula": "Li6HgI8", "space_group": "Fm-3m", "property": "orbital make-up of the electronic states", "method": {"name": "r²SCAN+rVV10, with Löwdin's projections of the states", "program": "our DFT code", "known_error": "In our tests on 61 crystals, our DFT code and VASP agreed within 0.05 eV on a centre and 1 point on a share nine times in ten, but another choice of orbitals often changes a share by 10 to 60% of itself, and typically moves a centre by 0.1 eV, or by 0.3 for an early metal's d and 0.7 for a metal's p."}, "notes": ["Our DFT code projects the states on free atoms' orbitals, made orthogonal by Löwdin's method, and our own script averages over energy, so counts and shares are approximate.", "A shell's centre is the mean energy of the middle 80% of its filled states, over all its element's atoms, and its marks are the means around their 10% and 90% points. Its count includes its share of the bonds, so a formally empty shell has one too.", "Energies are from the valence-band top, and states are counted down to −17 eV. A shell may have gaps between its marks, so its centre is a mean and needn't be a level. Weight in a distant band can pull a mark far out, and the centre too.", "The shares of the highest filled and the lowest empty state are means over any states that are degenerate with them. Those within 0.3 eV can differ, since a flatter band nearby can outweigh that state.", "These states are calculated without spin–orbit coupling, which would split Hg 5d and I 5p.", "The remaining notes are on the crystal's structure and ground state.", "The gap of a halide in r²SCAN+rVV10 is typically 25 to 35% too narrow, by our tests.", "With spin–orbit coupling a gap in r²SCAN+rVV10 is usually too narrow, so it needn't be nearer the real one than the gap without."], "caution": "Some of these results are doubtful; see the notes after them.", "values": {"filled_shells": {"Hg 5d": {"electrons_per_atom": 10.0, "centre_eV": -6.05, "lower_mark_eV": -6.2, "upper_mark_eV": -5.6}, "I 5p": {"electrons_per_atom": 5.6, "centre_eV": -1.68, "lower_mark_eV": -3.1, "upper_mark_eV": -0.5}}, "shares_within_0.3_eV_of_the_valence_band_top_percent": {"I 5p": 94, "Hg 5d": 5, "the rest": 1}, "shares_within_0.3_eV_of_the_conduction_band_bottom_percent": {"I 5p": 41, "the rest": 59}, "shares_of_the_highest_filled_state_percent": {"I 5p": 94, "Hg 5d": 6}, "shares_of_the_lowest_empty_state_percent": {"I 5p": 38, "the rest": 62}}, "structure": {"cell": {"a": 11.969}, "sites": [["Li", "24d", 0, 0.25, 0.25], ["Hg", "4a", 0, 0, 0], ["I", "8c", 0.25, 0.25, 0.25], ["I", "24e", 0.252, 0, 0]], "relaxed_in": "r²SCAN+rVV10", "starting_structure": "a calculated one from the Open Quantum Materials Database"}, "ground_state": {"method": "r²SCAN+rVV10", "program": "our DFT code", "energy_above_hull_meV_per_atom": 13, "magnetic_order": "none"}, "notes_on_the_results": {"notes": ["The rest of the states lies in shells that aren't named, such as most elements' outer s, or in no orbital, as between the atoms. At the conduction-band bottom it is so large that the named shells are a poor description. Most metals' empty p shells aren't projected on, so their neighbours' counts and shares take in part of that weight."]}, "run_times": {"this_property": ["Our DFT code, r²SCAN+rVV10 single point with density of states (15 atoms, 4×4×4 k-mesh, 8×8×8 k-mesh for the density of states): 16 s on 16 vCPUs (Intel Xeon)."]}}